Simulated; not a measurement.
{"formula": "PbUCl6", "space_group": "P-31c", "property": "electric field gradients and quadrupole couplings", "method": {"name": "r²SCAN+U (U = 1 eV on uranium)", "program": "dft", "known_error": "In our tests on 74 crystals, none a known magnet or with a U, 83 quadrupole couplings lay typically 10% from the measured ones, but small ones can be far off, and in four salts with nearly degenerate d orbitals Fe's Mössbauer splittings were mostly 1.6 to 3 times too large."}, "notes": ["The gradients are for atoms at rest. Vzz is the tensor's principal value of largest size. A coupling is the size of eQVzz/h, for the isotope's tabulated quadrupole moment Q (Stone, IAEA, INDC(NDS)-0833, 2021).", "Spin–orbit coupling is left out, which can move the gradients at and beside Pb and U. In our tests it moved some heavy elements' by next to nothing, and Bi's in Bi₂Se₃ by over half.", "We haven't compared a gradient at Pb with measurement, so the known error doesn't cover it.", "The gradients are those of the magnetic state, whose order, uneven filling of the orbitals or slight distortion can give a site a gradient or an asymmetry that the structure's symmetry forbids. Where it makes a site's atoms differ, the largest is given. An NQR line leaves out the hyperfine field of that order, which would split it.", "The remaining notes are on the crystal's structure and ground state.", "The ground state's moments on uranium are the spins alone, without the orbital moments that spin–orbit coupling brings. The real moments on uranium, and their order, may be quite different, or they may vanish.", "Without spin–orbit coupling, the gap in r²SCAN+U of a compound of Pb, Bi or Po can be far wider than the real one, as it is in PbTe and Bi₂Te₃.", "With spin–orbit coupling a gap in r²SCAN+U is usually too narrow, so it needn't be nearer the real one than the gap without.", "r²SCAN+U can choose the wrong magnetic order, or give one to a crystal that really has none."], "caution": "The crystal's structure or ground state is in some doubt; see the notes after the results.", "values": {"sites": {"Pb": {"Vzz_1e21_V_per_m2": -1.23, "asymmetry": 0.0}, "U": {"Vzz_1e21_V_per_m2": null}, "Cl": {"Vzz_1e21_V_per_m2": 6.9, "asymmetry": 0.37, "Vzz_axis": "at 26° to its shortest bond (to U)", "isotope": "35Cl", "quadrupole_coupling_size_MHz": 13.6, "highest_NQR_line_MHz": 6.97}}}, "structure": {"cell": {"a": 6.737, "c": 12.867}, "sites": [["Pb", "2b", 0, 0, 0], ["U", "2c", "1/3", "2/3", 0.25], ["Cl", "12i", 0.0089, 0.3554, 0.1301]], "relaxed_in": "r²SCAN+U (U = 1 eV on uranium)", "starting_structure": "a calculated one, made by putting other elements into a structure from the Materials Project or the Crystallography Open Database and relaxing it with the learned potential PET-OMat"}, "ground_state": {"method": "r²SCAN+U", "program": "dft", "energy_above_hull_meV_per_atom": 21, "magnetic_order": "ferromagnetic", "kind_of_order_is_decided_in_this_method": false}, "notes_on_the_results": {"notes": ["In 10²¹ V/m², Vzz comes out as +3.35 (asymmetry 0.00) at U. That isn't given as a value, since the f shell may be partly filled, and this calculation can't be relied on for which of its orbitals are filled.", "By Löwdin's projections, Cl's p orbital along the axis of Vzz holds 1.69 electrons, and the two across it 1.84 each on average. These counts move charge from anions to cations, so they compare only between sites with like neighbours, and to about 0.03 electron. In our tests an imbalance of under 0.2 electron followed the gradient poorly.", "The remaining notes are on the crystal's structure and ground state.", "The magnetic order is undecided, since the lowest states are too close to rank with confidence.", "The gap depends on the order: in r²SCAN+U and on the same k-points, another state, with opposed spins and no net moment, has a gap that is 0.10 eV wider.", "The electrons with a U may settle in several states, and this is the lowest that a search found in this cell."]}, "run_times": {"this_property": ["r²SCAN+U single point with electric field gradients (16 atoms, 75 k-points, spin-polarised): 11 s on 16 vCPUs (AMD EPYC).", "r²SCAN+U single point (16 atoms, 75 k-points, spin-polarised): 23 s on 16 vCPUs (Intel Xeon).", "Together these used 9.1 vCPU-minutes."]}}